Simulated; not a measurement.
{"formula": "BaV2F7", "space_group": "P2_1/c", "property": "Bader charges", "method": {"name": "r²SCAN+U (U = 1 eV on V), with Bader's analysis of the density", "program": "our DFT code", "known_error": "In our tests on over 100 crystals, our DFT code's and VASP's mean charges of an element differed by 0.01 e in the median, and by about 0.3 e at most, in perchlorates, where our DFT code's match a calculation with all the electrons."}, "notes": ["Sites are numbered by element in the order of the structure's list, and are given only where an element's atoms differ by 0.05 e or more.", "A Bader charge is not an oxidation state: in a salt it's usually smaller, and in an alloy it also counts how the atoms share the space.", "Our own script averages the atoms' charges, and gives any maximum of the density on a bond between two like atoms of a non-metal or metalloid to those atoms.", "The remaining notes are on the crystal's structure and ground state.", "In our tests on five chlorides and bromides, the gap in r²SCAN with a U was up to 1.5 eV too narrow. We have tested no fluoride, whose gap may be several eV too narrow.", "r²SCAN+U can choose the wrong magnetic order, or give one to a crystal that really has none."], "caution": "The crystal's structure or ground state is in some doubt; see the notes after the results.", "structure": {"cell": {"a": 5.52, "b": 10.979, "c": 9.029, "beta": 94.79}, "sites": [["Ba", "4e", 0.2279, 0.1657, 0.0355], ["V", "4e", 0.1747, 0.5652, 0.1202], ["V", "4e", 0.3143, 0.619, 0.7396], ["F", "4e", 0.0098, 0.5138, 0.7176], ["F", "4e", 0.1153, 0.7342, 0.211], ["F", "4e", 0.1443, 0.0958, 0.5057], ["F", "4e", 0.296, 0.5944, 0.526], ["F", "4e", 0.3409, 0.6447, 0.9525], ["F", "4e", 0.3866, 0.2137, 0.7738], ["F", "4e", 0.4988, 0.5313, 0.2409]], "relaxed_in": "r²SCAN+U (U = 1 eV on V)", "starting_structure": "a guess, made by putting other elements into another crystal's structure, and relaxing or resizing it with learned potentials"}, "values": {"mean_charges_e": {"Ba": 1.77, "V": 1.88, "F": -0.79}, "charges_of_unlike_sites_e": {"V1": 1.74, "V2": 2.02}, "mean_basin_volumes_Å3": {"Ba": 23.6, "V": 8.9, "F": 13.6}}, "ground_state": {"method": "r²SCAN+U", "program": "our DFT code", "energy_above_hull_meV_per_atom": 0, "magnetic_order": "ferromagnetic", "kind_of_order_is_decided_in_this_method": false}, "notes_on_the_results": {"notes": ["The remaining notes are on the crystal's structure and ground state.", "The magnetic order is undecided, since the lowest states are too close to rank with confidence.", "The gap depends on the order: in r²SCAN+U and on the same k-points, another state, with opposed spins and no net moment, has a gap that is 0.09 eV wider."]}, "run_times": {"this_property": ["Our DFT code, r²SCAN+U single point with Bader charges (40 atoms, 72 k-points, spin-polarised): 2.7 min on 16 vCPUs (Intel Xeon)."]}}